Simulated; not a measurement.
{"formula": "Sr5GaGe2", "space_group": "I4/mcm", "property": "altermagnetism and spin splitting", "method": {"name": "r²SCAN", "program": "dft", "known_error": "Its classing of a given order agreed with a second analysis for all 137 antiferromagnets in our tests, so it is as sure as the calculated order and structure."}, "caution": "The crystal's structure or ground state is in some doubt; see the notes after the results.", "values": {"is_altermagnet": false, "largest_spin_moment_within_a_sphere_μB": 0.46}, "structure": {"cell": {"a": 8.214, "c": 16.16}, "sites": [["Sr", "4c", 0, 0, 0], ["Sr", "16l", 0.1765, 0.6765, 0.1374], ["Ga", "4a", 0, 0, 0.25], ["Ge", "8h", 0.3879, 0.8879, 0]], "relaxed_in": "r²SCAN", "starting_structure": "a calculated one from the Alexandria database"}, "ground_state": {"method": "r²SCAN", "program": "dft", "energy_above_hull_meV_per_atom": 56, "magnetic_order": "antiferromagnetic"}, "notes_on_the_results": {"notes": ["In the calculated order, spins are parallel out to 5.81 Å, and opposed in all of the Ga–Ga pairs at 8.08 Å and in none at 8.21 Å. The real crystal's pattern can be another.", "It isn't an altermagnet, since a translation takes one spin's atoms to the other's, which makes the two spins' bands the same at every k-point. None of the orders that were searched is one.", "The remaining notes are on the crystal's structure and ground state.", "DFT often gives a metal weak moments that the real one lacks, so this one's may not be real."]}}